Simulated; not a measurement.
{"subject": "A step of wet etching: the Si–Si bond of SiHF₂–SiH₃, attacked in water by HO₂⁻, as an oxidant, with 3 further water molecules", "context": "The cluster is a free molecule that stands for one site of silicon, with no lattice to hold it. The etchant is met in the SC-1 clean. Clusters and etchants are crossed systematically, so this needn't be a workable etch, and one step's rate isn't a film's etch rate.", "cluster_smiles": "F[SiH:1](F)[SiH3:2]", "etchant_smiles": "[O-:3][OH:4]", "numbered_atoms": "1 is the centre, 2 leaves it, and 3 or an atom like it attacks, and parts from 4. Protons on N, O, S and halogens are free to move, so the names are of the starting forms.", "total_charge": -1, "method": {"search": "A learned potential (OrbMol-v2), with a correction for the solvent that we fitted to DFT, searched at random for the complexes, intermediates and saddles, with protons passing directly or by way of the other molecules. It kept only paths on which the named etchant breaks the named bond, though a water may bind the centre too, and which leave the cluster's other bonds whole. So an attack by another of the molecules, on another bond or on a capping group may be faster. Most of that search ran on a quicker network that we taught to copy the potential, which then refined the lowest. All structures are closed shells, so no path by way of radicals, or of the solid's own electrons and holes, was searched.", "structures_and_vibrations": "B3LYP-D4 in PySCF, in a C-PCM continuum of water with SMD's radii (but at least 2 Å for metals), then converged the lowest candidates, followed each saddle downhill to both its ends by relaxations in short steps, and gave the vibrations, by differences of its forces. Its basis is def2-SVP on H to F, and def2-TZVP on heavier atoms without the main groups' f functions, with diffuse functions on N, chalcogens and halogens. Every structure, vibration and energy here is from DFT or beyond. ", "energies": "Final energies are single points by PySCF, in the def2-TZVPD basis with density fitting, in SMD's continuum of water at 25 °C, with SMD18's radii for Br and I and at least 2 Å for each metal. Elements past Kr have def2's scalar-relativistic core potentials, and there is no other relativity, no spin–orbit coupling and no counterpoise correction. The second continuum is C-PCM, with 1.2 times the van der Waals radii (1.32 Å for H, and at least 2.4 Å for metals) and no surface tensions. The values in a vacuum are on the same structures. There most ions with two or more negative charges don't bind their last electrons, which only the basis holds in. CCSD(T) is a composite estimate of its basis limit in a vacuum, with ωB97M-V's solvation energy added: Hartree–Fock in quadruple zeta, MP2's correlation extrapolated from triple and quadruple zeta (both by PySCF), and Psi4's DLPNO-CCSD(T) less its local MP2 in triple zeta, with its normal cut-offs, but for a tight one on pairs and looser ones on triples. The bases are jun-cc-pV(n+d)Z for H, B to F and Al to Cl, cc-pwCVnZ for the d block, and aug-cc-pwCVnZ less its highest diffuse shell for the heavier p block, with core potentials from Cu on. The d block's outer cores and the heavier p block's d shells are correlated, and other cores are frozen. On 14 small reactions of ours, the local approximation was 0.014 eV (0.6% of their mean size) from canonical CCSD(T) on average, and at most 0.04 eV (3%), and bound every complex a little too weakly.", "charges_and_bond_orders": "Charges, Wiberg's bond orders (both in intrinsic atomic orbitals) and frontier levels are ωB97M-V's in SMD. Atoms are numbered by their lines in that point's own structure, and angles are in degrees.", "free_energies": "A free energy adds to each method's energy the zero-point and thermal terms of a rigid rotor and harmonic oscillator, with Grimme's free-rotor entropy for soft modes, at 1 mol/L. Each state is the lowest arrangement that was found for it, with no symmetry number or entropy of conformers, so values are for one bond. Changes of conformer and of hydrogen bonds, the moves of protons away from an intermediate's centre or within the reactants' and products' complexes, and a metal's uptake of water are all taken to be fast.", "barriers_and_rates": "The barrier is the largest rise in free energy along the path, from the separate reactants, their complex, or any intermediate that is reached before that rise's top. B3LYP-D4, with estimated thermal terms, judges which minima off the path are so reached. But where such a minimum seemed deep enough to raise the barrier, and its way in lay within about 30 kJ/mol of that top, ωB97M-V at 25 °C settles it for all methods. Every method's barrier is along the path that is lowest by ωB97M-V, which needn't be its own lowest. Rates are Eyring's, with no tunnelling or recrossing. The continuum is that of pure water at 25 °C at every temperature, which is a rough stand-in for a hot or concentrated bath, and its own entropy is counted in the energy. Bringing molecules together costs a gas's entropy here, so a barrier from the separate reactants probably grows too fast with temperature, by roughly 15 kJ/mol in 100 K, and these rates give no reliable activation energy. One sort of minimum off the path doesn't count towards the barrier: one with another of the molecules on its centre, if breaking the named bond from there was found to be clearly easier than returning to the path."}, "known_errors": "These calculations missed their check against measurements, in every method. On 31 measured rates of molecules in water, ωB97M-V's barriers are 13 kJ/mol (17%) off on average, which is over a hundredfold in rate. It orders 49 of 53 clearly different pairs of molecules' rates rightly, but its differences are about as far off as the measured ones are large. Against 19 etch rates of Si, Ge and their compounds, each taken as one site's barrier, it's 27 kJ/mol (30%) off, and orders only 16 of 21 clear pairs rightly, so it doesn't predict selectivities. Its 22 activation energies are 30 kJ/mol (51%) too low on average. No molecule tested an oxidation, fluoride's attack on Si, or any bond of Si or Ge but Si–O, and nothing tested HfO₂, ZrO₂, a low-k film or any III–V compound but AlN. For Si–Si and Si–H bonds, ωB97M-V's barriers are 4 kJ/mol (5%) off on average against five etch rates of silicon, in baths with no oxidant. In our oxidations by peroxides, ωB97M-V is on average 14 kJ/mol (about 12% of the barrier) above CCSD(T) at 100 highest saddles whose O–O is over 1.7 Å, by up to 49, but on average level with it at 292 shorter ones. So a barrier with a long O–O is probably too high, and its choice between two mechanisms with unlike O–O lengths is unreliable. The products' complex is the lowest oxidised form that was found, which may lie further steps beyond the last saddle. In our own tests, three new searches in place of the one, with an earlier and less thorough way of following them up, moved 102 barriers by 4 kJ/mol (6%) on average, 13 of them by over 10, and by at most 26. Converging and vibrating the structures again in a triple-zeta basis on every atom moved 21 smaller cases' barriers by 1.2 kJ/mol (1.4%) on average, and by at most 4. The forces leave out the grid's response. Adding it, on a finer grid, moved 34 structures' free energies by 0.3 kJ/mol on average (0.4% of a typical barrier), and by at most 3.", "separate_reactants": {"about": "The zero of every level is the cluster alone at 1 mol/L, and the etchant together with its waters at 1 mol/L, each in the continuum. The etchant's waters are arranged as in a further search, for forms with fewer hydrogen bonds, whose softer vibrations lower the free energy. ", "cluster": {"centre": "Si2", "centre's_charge": 1.35, "centre's_neighbours": [{"atoms": "Si2–Si4", "group": "SiH₃, which leaves", "length_ang": 2.346, "bond_order": 0.95, "charge": 0.35}, {"atoms": "Si2–F1", "group": "F", "length_ang": 1.621, "bond_order": 0.63, "charge": -0.59, "hydrogen_bonds_accepted": 0, "angle_from_the_leaving_atom": 110}, {"atoms": "Si2–F3", "group": "F", "length_ang": 1.621, "bond_order": 0.63, "charge": -0.59, "hydrogen_bonds_accepted": 0, "angle_from_the_leaving_atom": 109}, {"atoms": "Si2–H5", "group": "H", "length_ang": 1.476, "bond_order": 0.89, "charge": -0.18, "angle_from_the_leaving_atom": 119}], "highest_filled_eV": -10.514, "lowest_empty_eV": 1.002}, "etchant_with_its_waters": {"molecules": "HO₂⁻ + 3 H₂O", "highest_filled_eV": -8.871, "imaginary_modes_counted_as_real_per_cm": ["54i"]}}, "mechanism": "oxidation in several steps", "lowest_path_found": [{"point": "the reactants' complex", "molecules": "Si₂H₄F₂ + HO₂⁻ + 3 H₂O", "free_energy_at_25_C_kJ_per_mol": {"ωB97M-V": 28.7, "PBE0-D3(BJ)": 36.3, "r²SCAN-D4": 30.5, "LC-ωPBE-D3(BJ)": 35.2, "CCSD(T)": 38.7, "ωB97M-V in C-PCM": 27.8}, "energy_without_thermal_terms_by_ωB97M-V_kJ_per_mol": -37.2, "centre": "Si2", "centre's_charge": 1.3, "centre's_neighbours": [{"atoms": "Si2–Si4", "group": "SiH₃, which leaves", "length_ang": 2.333, "bond_order": 0.95, "charge": 0.36}, {"atoms": "Si2–F1", "group": "F", "length_ang": 1.638, "bond_order": 0.6, "charge": -0.6, "hydrogen_bonds_accepted": 0, "angle_from_the_leaving_atom": 110}, {"atoms": "Si2–F3", "group": "F", "length_ang": 1.645, "bond_order": 0.58, "charge": -0.61, "hydrogen_bonds_accepted": 0, "angle_from_the_leaving_atom": 107}, {"atoms": "Si2–H10", "group": "H", "length_ang": 1.467, "bond_order": 0.88, "charge": -0.19, "angle_from_the_leaving_atom": 126}]}, {"point": "held point 1", "what": "No lower saddle was found for this part, in which Si2–O6 forms. In its place this is the structure relaxed with Si2–O5 held apart, from which DFT falls to this part's other end when it's let go. But that descent doesn't close the held bond, and stops with those atoms still 3.06 Å apart.", "force_left_on_that_bond_eV_per_ang": 0.07, "free_energy_at_25_C_kJ_per_mol": {"ωB97M-V": 26.7, "PBE0-D3(BJ)": 30.4, "r²SCAN-D4": 27.1, "LC-ωPBE-D3(BJ)": 31.1, "CCSD(T)": 30.9, "ωB97M-V in C-PCM": 27.4}, "energy_without_thermal_terms_by_ωB97M-V_kJ_per_mol": -31.6, "note": "By ωB97M-V, with the thermal terms, it lies under a neighbouring minimum, and so is no barrier from that side.", "centre": "Si2", "centre's_charge": 1.32, "centre's_neighbours": [{"atoms": "Si2–Si4", "group": "SiH₃, which leaves", "length_ang": 2.342, "bond_order": 0.95, "charge": 0.35}, {"atoms": "Si2–F1", "group": "F", "length_ang": 1.628, "bond_order": 0.61, "charge": -0.58, "hydrogen_bonds_accepted": 1, "angle_from_the_leaving_atom": 113}, {"atoms": "Si2–F3", "group": "F", "length_ang": 1.637, "bond_order": 0.59, "charge": -0.6, "hydrogen_bonds_accepted": 0, "angle_from_the_leaving_atom": 106}, {"atoms": "Si2–O5", "group": "O(O)", "length_ang": 3.768, "bond_order": 0, "charge": -0.55, "hydrogen_bonds_accepted": 3, "angle_from_the_leaving_atom": 70}, {"atoms": "Si2–H10", "group": "H", "length_ang": 1.473, "bond_order": 0.88, "charge": -0.18, "angle_from_the_leaving_atom": 122}]}, {"point": "intermediate 1", "what": "an adduct", "molecules": "Si₂H₅O₂F₂⁻ + 3 H₂O", "free_energy_at_25_C_kJ_per_mol": {"ωB97M-V": 16.8, "PBE0-D3(BJ)": 21.5, "r²SCAN-D4": 15.1, "LC-ωPBE-D3(BJ)": 21.8, "CCSD(T)": 24.7, "ωB97M-V in C-PCM": 11.7}, "energy_without_thermal_terms_by_ωB97M-V_kJ_per_mol": -56.7, "centre": "Si2", "centre's_charge": 1.31, "centre's_neighbours": [{"atoms": "Si2–Si4", "group": "SiH₃, which leaves", "length_ang": 2.347, "bond_order": 0.93, "charge": 0.31}, {"atoms": "Si2–F1", "group": "F", "length_ang": 1.651, "bond_order": 0.58, "charge": -0.61, "hydrogen_bonds_accepted": 0, "angle_from_the_leaving_atom": 119}, {"atoms": "Si2–F3", "group": "F", "length_ang": 1.699, "bond_order": 0.51, "charge": -0.65, "hydrogen_bonds_accepted": 0, "angle_from_the_leaving_atom": 95}, {"atoms": "Si2–O6", "group": "OH(O)", "length_ang": 1.998, "bond_order": 0.33, "charge": -0.42, "hydrogen_bonds_accepted": 0, "angle_from_the_leaving_atom": 90}, {"atoms": "Si2–H10", "group": "H", "length_ang": 1.475, "bond_order": 0.87, "charge": -0.21, "angle_from_the_leaving_atom": 124}]}, {"point": "saddle 1", "what": "Between the two ends of its descents, Si4–O5 forms and Si2–O6 breaks.", "unstable_mode_per_cm": "51i", "that_mode_mostly_changes": ["Si4–O5", "Si2–O6"], "free_energy_at_25_C_kJ_per_mol": {"ωB97M-V": 31.2, "PBE0-D3(BJ)": 39.7, "r²SCAN-D4": 34.2, "LC-ωPBE-D3(BJ)": 40.0, "CCSD(T)": 40.4, "ωB97M-V in C-PCM": 27.3}, "energy_without_thermal_terms_by_ωB97M-V_kJ_per_mol": -41.7, "centre": "Si2", "centre's_charge": 1.29, "centre's_neighbours": [{"atoms": "Si2–Si4", "group": "SiH₃(O), which leaves", "length_ang": 2.356, "bond_order": 0.92, "charge": 0.37}, {"atoms": "Si2–F1", "group": "F", "length_ang": 1.635, "bond_order": 0.6, "charge": -0.6, "hydrogen_bonds_accepted": 0, "angle_from_the_leaving_atom": 115}, {"atoms": "Si2–F3", "group": "F", "length_ang": 1.665, "bond_order": 0.55, "charge": -0.62, "hydrogen_bonds_accepted": 0, "angle_from_the_leaving_atom": 101}, {"atoms": "Si2–O6", "group": "OH(O)", "length_ang": 2.266, "bond_order": 0.2, "charge": -0.4, "hydrogen_bonds_accepted": 1, "angle_from_the_leaving_atom": 80}, {"atoms": "Si2–H10", "group": "H", "length_ang": 1.478, "bond_order": 0.87, "charge": -0.2, "angle_from_the_leaving_atom": 127}], "other_changing_bonds": [{"atoms": "Si4–O5", "length_ang": 2.441, "bond_order": 0.13}]}, {"point": "intermediate 2", "what": "an intermediate with the bond whole", "molecules": "Si₂H₅O₂F₂⁻ + 3 H₂O", "free_energy_at_25_C_kJ_per_mol": {"ωB97M-V": 16.3, "PBE0-D3(BJ)": 22.4, "r²SCAN-D4": 17.7, "LC-ωPBE-D3(BJ)": 25.3, "CCSD(T)": 24.5, "ωB97M-V in C-PCM": 7.6}, "energy_without_thermal_terms_by_ωB97M-V_kJ_per_mol": -55.6, "centre": "Si2", "centre's_charge": 1.26, "centre's_neighbours": [{"atoms": "Si2–Si4", "group": "SiH₃(O), which leaves", "length_ang": 2.359, "bond_order": 0.9, "charge": 0.45}, {"atoms": "Si2–F1", "group": "F", "length_ang": 1.652, "bond_order": 0.57, "charge": -0.62, "hydrogen_bonds_accepted": 0, "angle_from_the_leaving_atom": 107}, {"atoms": "Si2–F3", "group": "F", "length_ang": 1.64, "bond_order": 0.6, "charge": -0.6, "hydrogen_bonds_accepted": 0, "angle_from_the_leaving_atom": 115}, {"atoms": "Si2–H10", "group": "H", "length_ang": 1.48, "bond_order": 0.88, "charge": -0.2, "angle_from_the_leaving_atom": 123}]}, {"point": "saddle 2", "what": "Between the two ends of its descents, Si2–O5 forms and Si4–O5 breaks.", "unstable_mode_per_cm": "21i", "that_mode_mostly_changes": ["Si2–O5", "Si4–O5"], "free_energy_at_25_C_kJ_per_mol": {"ωB97M-V": 26.5, "PBE0-D3(BJ)": 31.9, "r²SCAN-D4": 26.2, "LC-ωPBE-D3(BJ)": 35.4, "CCSD(T)": 33.0, "ωB97M-V in C-PCM": 20.4}, "energy_without_thermal_terms_by_ωB97M-V_kJ_per_mol": -46.1, "centre": "Si2", "centre's_charge": 1.28, "centre's_neighbours": [{"atoms": "Si2–Si4", "group": "SiH₃(O), which leaves", "length_ang": 2.334, "bond_order": 0.93, "charge": 0.45}, {"atoms": "Si2–F1", "group": "F", "length_ang": 1.637, "bond_order": 0.61, "charge": -0.6, "hydrogen_bonds_accepted": 0, "angle_from_the_leaving_atom": 109}, {"atoms": "Si2–F3", "group": "F", "length_ang": 1.636, "bond_order": 0.6, "charge": -0.6, "hydrogen_bonds_accepted": 0, "angle_from_the_leaving_atom": 114}, {"atoms": "Si2–O5", "group": "O(O)(Si)", "length_ang": 2.84, "bond_order": 0.07, "charge": -0.54, "hydrogen_bonds_accepted": 2, "angle_from_the_leaving_atom": 46}, {"atoms": "Si2–H10", "group": "H", "length_ang": 1.48, "bond_order": 0.88, "charge": -0.2, "angle_from_the_leaving_atom": 121}], "other_changing_bonds": [{"atoms": "Si4–O5", "length_ang": 2.059, "bond_order": 0.26}]}, {"point": "intermediate 3", "what": "an adduct", "molecules": "Si₂H₅O₂F₂⁻ + 3 H₂O", "free_energy_at_25_C_kJ_per_mol": {"ωB97M-V": -37.5, "PBE0-D3(BJ)": -33.2, "r²SCAN-D4": -40.9, "LC-ωPBE-D3(BJ)": -29.1, "CCSD(T)": -31.2, "ωB97M-V in C-PCM": -45.6}, "energy_without_thermal_terms_by_ωB97M-V_kJ_per_mol": -113.0, "centre": "Si2", "centre's_charge": 1.32, "centre's_neighbours": [{"atoms": "Si2–Si4", "group": "SiH₃, which leaves", "length_ang": 2.367, "bond_order": 0.88, "charge": 0.28}, {"atoms": "Si2–F1", "group": "F", "length_ang": 1.672, "bond_order": 0.55, "charge": -0.6, "hydrogen_bonds_accepted": 1, "angle_from_the_leaving_atom": 119}, {"atoms": "Si2–F3", "group": "F", "length_ang": 1.737, "bond_order": 0.46, "charge": -0.67, "hydrogen_bonds_accepted": 0, "angle_from_the_leaving_atom": 87}, {"atoms": "Si2–O5", "group": "O(O)", "length_ang": 1.803, "bond_order": 0.53, "charge": -0.55, "hydrogen_bonds_accepted": 1, "angle_from_the_leaving_atom": 87}, {"atoms": "Si2–H10", "group": "H", "length_ang": 1.483, "bond_order": 0.85, "charge": -0.23, "angle_from_the_leaving_atom": 129}]}, {"point": "saddle 3", "what": "Between the two ends of its descents, Si4–O6 forms, Si2–Si4 breaks and O5–O6 breaks.", "unstable_mode_per_cm": "354i", "that_mode_mostly_changes": ["O5–O6", "Si4–O6"], "free_energy_at_25_C_kJ_per_mol": {"ωB97M-V": -1.2, "PBE0-D3(BJ)": -6.0, "r²SCAN-D4": -37.1, "LC-ωPBE-D3(BJ)": 23.0, "CCSD(T)": -5.2, "ωB97M-V in C-PCM": -5.8}, "energy_without_thermal_terms_by_ωB97M-V_kJ_per_mol": -72.8, "centre": "Si2", "centre's_charge": 1.44, "centre's_neighbours": [{"atoms": "Si2–Si4", "group": "SiH₃, which leaves", "length_ang": 2.464, "bond_order": 0.68, "charge": 0.26}, {"atoms": "Si2–F1", "group": "F", "length_ang": 1.674, "bond_order": 0.52, "charge": -0.63, "hydrogen_bonds_accepted": 0, "angle_from_the_leaving_atom": 171}, {"atoms": "Si2–F3", "group": "F", "length_ang": 1.667, "bond_order": 0.54, "charge": -0.6, "hydrogen_bonds_accepted": 1, "angle_from_the_leaving_atom": 92}, {"atoms": "Si2–O6", "group": "O(O)", "length_ang": 1.694, "bond_order": 0.68, "charge": -0.57, "hydrogen_bonds_accepted": 1, "angle_from_the_leaving_atom": 75}, {"atoms": "Si2–H10", "group": "H", "length_ang": 1.491, "bond_order": 0.82, "charge": -0.23, "angle_from_the_leaving_atom": 93}], "other_changing_bonds": [{"atoms": "Si4–O6", "length_ang": 2.601, "bond_order": 0.14}, {"atoms": "O5–O6", "length_ang": 1.608, "bond_order": 0.81}]}, {"point": "the products' complex", "molecules": "Si₂H₅O₂F₂⁻ + 3 H₂O", "free_energy_at_25_C_kJ_per_mol": {"ωB97M-V": -593.3, "PBE0-D3(BJ)": -561.8, "r²SCAN-D4": -579.6, "LC-ωPBE-D3(BJ)": -579.1, "CCSD(T)": -595.5, "ωB97M-V in C-PCM": -598.3}, "energy_without_thermal_terms_by_ωB97M-V_kJ_per_mol": -676.4, "centre": "Si2", "centre's_charge": 1.7, "centre's_neighbours": [{"atoms": "Si2–Si4", "group": "SiH₃(O), which leaves", "length_ang": 3.056, "bond_order": 0, "charge": 1.02}, {"atoms": "Si2–F1", "group": "F", "length_ang": 1.758, "bond_order": 0.45, "charge": -0.64, "hydrogen_bonds_accepted": 1}, {"atoms": "Si2–F3", "group": "F", "length_ang": 1.728, "bond_order": 0.47, "charge": -0.66, "hydrogen_bonds_accepted": 0}, {"atoms": "Si2–O5", "group": "O(Si)", "length_ang": 1.671, "bond_order": 0.67, "charge": -1.03, "hydrogen_bonds_accepted": 0}, {"atoms": "Si2–O9", "group": "OH", "length_ang": 1.689, "bond_order": 0.68, "charge": -0.88, "hydrogen_bonds_accepted": 1}, {"atoms": "Si2–H10", "group": "H", "length_ang": 1.478, "bond_order": 0.82, "charge": -0.25}]}], "barrier": {"at_25_C_kJ_per_mol": {"ωB97M-V": 36.3, "PBE0-D3(BJ)": 39.7, "r²SCAN-D4": 34.2, "LC-ωPBE-D3(BJ)": 52.2, "CCSD(T)": 40.4, "ωB97M-V in C-PCM": 39.9}, "range_over_the_methods_kJ_per_mol": 18.0, "that_range_as_percent_of_ωB97M-V's_barrier": 50, "by_ωB97M-V_it_runs": "from intermediate 3 to saddle 3", "its_parts_by_ωB97M-V_kJ_per_mol": {"energy_in_a_vacuum": 30.4, "the_continuum": 9.8, "zero_point_energy": -5.7, "thermal_enthalpy": -0.1, "minus_T_times_entropy": 1.9}, "the_same_rise_by_the_structures'_B3LYP-D4_kJ_per_mol": 27.2}, "rates": [{"celsius": 25, "barrier_by_ωB97M-V_kJ_per_mol": 36.3, "log10_of_the_rate_per_second_with_1_mol_per_L_of_etchant": {"ωB97M-V": 6.4, "PBE0-D3(BJ)": 5.8, "r²SCAN-D4": 6.8, "LC-ωPBE-D3(BJ)": 3.7, "CCSD(T)": 5.7, "ωB97M-V in C-PCM": 5.8}}, {"celsius": 80, "barrier_by_ωB97M-V_kJ_per_mol": 42.3, "log10_of_the_rate_per_second_with_1_mol_per_L_of_etchant": {"ωB97M-V": 6.6, "PBE0-D3(BJ)": 5.3, "r²SCAN-D4": 6.2, "LC-ωPBE-D3(BJ)": 5.1, "CCSD(T)": 5.2, "ωB97M-V in C-PCM": 6.9}}], "another_path": {"mechanism": "oxidation in several steps", "points": ["the reactants' complex", "held point 1", "intermediate 1", {"point": "saddle 4", "what": "Between the two ends of its descents, Si2–O8 forms, Si2–O6 breaks and H18 moves from O8 to O5.", "unstable_mode_per_cm": "56i", "that_mode_mostly_changes": ["Si2–O8", "Si2–O6"], "free_energy_at_25_C_kJ_per_mol": {"ωB97M-V": 32.6, "PBE0-D3(BJ)": 39.5, "r²SCAN-D4": 34.3, "LC-ωPBE-D3(BJ)": 38.4, "CCSD(T)": 40.7, "ωB97M-V in C-PCM": 32.7}, "energy_without_thermal_terms_by_ωB97M-V_kJ_per_mol": -33.4, "centre": "Si2", "centre's_charge": 1.31, "centre's_neighbours": [{"atoms": "Si2–Si4", "group": "SiH₃, which leaves", "length_ang": 2.34, "bond_order": 0.95, "charge": 0.36}, {"atoms": "Si2–F1", "group": "F", "length_ang": 1.637, "bond_order": 0.6, "charge": -0.6, "hydrogen_bonds_accepted": 0, "angle_from_the_leaving_atom": 107}, {"atoms": "Si2–F3", "group": "F", "length_ang": 1.641, "bond_order": 0.59, "charge": -0.6, "hydrogen_bonds_accepted": 0, "angle_from_the_leaving_atom": 104}, {"atoms": "Si2–O6", "group": "OH(O)", "length_ang": 2.814, "bond_order": 0.07, "charge": -0.45, "hydrogen_bonds_accepted": 0, "angle_from_the_leaving_atom": 70}, {"atoms": "Si2–O8", "group": "OH₂", "length_ang": 2.853, "bond_order": 0.07, "charge": -0.83, "hydrogen_bonds_accepted": 0, "angle_from_the_leaving_atom": 79}, {"atoms": "Si2–H10", "group": "H", "length_ang": 1.464, "bond_order": 0.88, "charge": -0.18, "angle_from_the_leaving_atom": 131}]}, {"point": "intermediate 4", "what": "an adduct", "molecules": "Si₂H₅OF₂⁻ + H₂O₂ + 2 H₂O", "free_energy_at_25_C_kJ_per_mol": {"ωB97M-V": -40.6, "PBE0-D3(BJ)": -36.7, "r²SCAN-D4": -39.2, "LC-ωPBE-D3(BJ)": -37.1, "CCSD(T)": -30.2, "ωB97M-V in C-PCM": -46.5}, "energy_without_thermal_terms_by_ωB97M-V_kJ_per_mol": -122.8, "centre": "Si2", "centre's_charge": 1.32, "centre's_neighbours": [{"atoms": "Si2–Si4", "group": "SiH₃, which leaves", "length_ang": 2.355, "bond_order": 0.9, "charge": 0.27}, {"atoms": "Si2–F1", "group": "F", "length_ang": 1.829, "bond_order": 0.39, "charge": -0.64, "hydrogen_bonds_accepted": 1, "angle_from_the_leaving_atom": 86}, {"atoms": "Si2–F3", "group": "F", "length_ang": 1.73, "bond_order": 0.46, "charge": -0.67, "hydrogen_bonds_accepted": 0, "angle_from_the_leaving_atom": 94}, {"atoms": "Si2–O7", "group": "OH", "length_ang": 1.69, "bond_order": 0.69, "charge": -0.89, "hydrogen_bonds_accepted": 1, "angle_from_the_leaving_atom": 117}, {"atoms": "Si2–H10", "group": "H", "length_ang": 1.485, "bond_order": 0.86, "charge": -0.22, "angle_from_the_leaving_atom": 124}]}, {"point": "saddle 5", "what": "Between the two ends of its descents, H17 moves from O9 to O8 and H19 moves from O5 to O9.", "unstable_mode_per_cm": "890i", "that_mode_mostly_changes": ["O5–H19", "O9–H19"], "free_energy_at_25_C_kJ_per_mol": {"ωB97M-V": 22.3, "PBE0-D3(BJ)": 16.6, "r²SCAN-D4": 7.4, "LC-ωPBE-D3(BJ)": 21.1, "CCSD(T)": 34.8, "ωB97M-V in C-PCM": 18.3}, "energy_without_thermal_terms_by_ωB97M-V_kJ_per_mol": -43.2, "note": "By ωB97M-V, with the thermal terms, it lies under a neighbouring minimum, and so is no barrier from that side.", "centre": "Si2", "centre's_charge": 1.31, "centre's_neighbours": [{"atoms": "Si2–Si4", "group": "SiH₃, which leaves", "length_ang": 2.352, "bond_order": 0.92, "charge": 0.3}, {"atoms": "Si2–F1", "group": "F", "length_ang": 1.669, "bond_order": 0.56, "charge": -0.59, "hydrogen_bonds_accepted": 1, "angle_from_the_leaving_atom": 118}, {"atoms": "Si2–F3", "group": "F", "length_ang": 1.726, "bond_order": 0.47, "charge": -0.66, "hydrogen_bonds_accepted": 0, "angle_from_the_leaving_atom": 90}, {"atoms": "Si2–O8", "group": "OH₂", "length_ang": 1.876, "bond_order": 0.45, "charge": -0.77, "hydrogen_bonds_accepted": 0, "angle_from_the_leaving_atom": 91}, {"atoms": "Si2–H10", "group": "H", "length_ang": 1.479, "bond_order": 0.86, "charge": -0.21, "angle_from_the_leaving_atom": 128}], "other_changing_bonds": [{"atoms": "O5–H19", "length_ang": 1.231, "bond_order": 0.41}, {"atoms": "O8–H17", "length_ang": 1.107, "bond_order": 0.54}, {"atoms": "O9–H17", "length_ang": 1.351, "bond_order": 0.31}, {"atoms": "O9–H19", "length_ang": 1.195, "bond_order": 0.45}]}, {"point": "intermediate 5", "what": "an adduct", "molecules": "Si₂H₆OF₂ + HO₂⁻ + 2 H₂O", "free_energy_at_25_C_kJ_per_mol": {"ωB97M-V": 27.9, "PBE0-D3(BJ)": 26.0, "r²SCAN-D4": 19.5, "LC-ωPBE-D3(BJ)": 29.9, "CCSD(T)": 37.9, "ωB97M-V in C-PCM": 26.6}, "energy_without_thermal_terms_by_ωB97M-V_kJ_per_mol": -49.2, "centre": "Si2", "centre's_charge": 1.3, "centre's_neighbours": [{"atoms": "Si2–Si4", "group": "SiH₃, which leaves", "length_ang": 2.349, "bond_order": 0.93, "charge": 0.32}, {"atoms": "Si2–F1", "group": "F", "length_ang": 1.66, "bond_order": 0.57, "charge": -0.59, "hydrogen_bonds_accepted": 1, "angle_from_the_leaving_atom": 118}, {"atoms": "Si2–F3", "group": "F", "length_ang": 1.704, "bond_order": 0.5, "charge": -0.65, "hydrogen_bonds_accepted": 0, "angle_from_the_leaving_atom": 95}, {"atoms": "Si2–O8", "group": "OH₂", "length_ang": 1.953, "bond_order": 0.39, "charge": -0.74, "hydrogen_bonds_accepted": 0, "angle_from_the_leaving_atom": 87}, {"atoms": "Si2–H10", "group": "H", "length_ang": 1.477, "bond_order": 0.87, "charge": -0.21, "angle_from_the_leaving_atom": 126}]}, {"point": "saddle 6", "what": "Between the two ends of its descents, Si2–O5 forms and Si2–O7 breaks.", "unstable_mode_per_cm": "65i", "that_mode_mostly_changes": ["Si2–O7"], "free_energy_at_25_C_kJ_per_mol": {"ωB97M-V": 33.4, "PBE0-D3(BJ)": 39.6, "r²SCAN-D4": 32.2, "LC-ωPBE-D3(BJ)": 39.5, "CCSD(T)": 43.4, "ωB97M-V in C-PCM": 31.3}, "energy_without_thermal_terms_by_ωB97M-V_kJ_per_mol": -36.9, "centre": "Si2", "centre's_charge": 1.3, "centre's_neighbours": [{"atoms": "Si2–Si4", "group": "SiH₃, which leaves", "length_ang": 2.331, "bond_order": 0.95, "charge": 0.34}, {"atoms": "Si2–F1", "group": "F", "length_ang": 1.672, "bond_order": 0.54, "charge": -0.62, "hydrogen_bonds_accepted": 0, "angle_from_the_leaving_atom": 100}, {"atoms": "Si2–F3", "group": "F", "length_ang": 1.635, "bond_order": 0.6, "charge": -0.6, "hydrogen_bonds_accepted": 0, "angle_from_the_leaving_atom": 114}, {"atoms": "Si2–O5", "group": "O(O)", "length_ang": 3.092, "bond_order": 0.03, "charge": -0.58, "hydrogen_bonds_accepted": 2, "angle_from_the_leaving_atom": 66}, {"atoms": "Si2–O7", "group": "OH₂", "length_ang": 2.331, "bond_order": 0.2, "charge": -0.76, "hydrogen_bonds_accepted": 0, "angle_from_the_leaving_atom": 86}, {"atoms": "Si2–H10", "group": "H", "length_ang": 1.467, "bond_order": 0.88, "charge": -0.19, "angle_from_the_leaving_atom": 128}]}, "intermediate 3", "saddle 3", "the products' complex"], "barrier_at_25_C_kJ_per_mol": {"ωB97M-V": 74.0, "PBE0-D3(BJ)": 76.2, "r²SCAN-D4": 71.3, "LC-ωPBE-D3(BJ)": 76.7, "CCSD(T)": 73.6, "ωB97M-V in C-PCM": 77.7}}, "a_third_path": {"mechanism": "oxidation in several steps", "points": ["the reactants' complex", "held point 1", "intermediate 1", {"point": "saddle 7", "what": "Between the two ends of its descents, H14 moves from O8 to O7, H15 moves from O7 to O9, H17 moves from O5 to O8 and H19 moves from O9 to O6.", "unstable_mode_per_cm": "891i", "that_mode_mostly_changes": ["O7–H15", "O9–H15"], "free_energy_at_25_C_kJ_per_mol": {"ωB97M-V": 39.0, "PBE0-D3(BJ)": 31.9, "r²SCAN-D4": 21.3, "LC-ωPBE-D3(BJ)": 37.8, "CCSD(T)": 53.6, "ωB97M-V in C-PCM": 30.8}, "energy_without_thermal_terms_by_ωB97M-V_kJ_per_mol": -21.1, "centre": "Si2", "centre's_charge": 1.3, "centre's_neighbours": [{"atoms": "Si2–Si4", "group": "SiH₃, which leaves", "length_ang": 2.352, "bond_order": 0.93, "charge": 0.32}, {"atoms": "Si2–F1", "group": "F", "length_ang": 1.689, "bond_order": 0.51, "charge": -0.64, "hydrogen_bonds_accepted": 0, "angle_from_the_leaving_atom": 96}, {"atoms": "Si2–F3", "group": "F", "length_ang": 1.643, "bond_order": 0.59, "charge": -0.6, "hydrogen_bonds_accepted": 0, "angle_from_the_leaving_atom": 116}, {"atoms": "Si2–O5", "group": "OH(O)", "length_ang": 2.022, "bond_order": 0.34, "charge": -0.41, "hydrogen_bonds_accepted": 0, "angle_from_the_leaving_atom": 87}, {"atoms": "Si2–H10", "group": "H", "length_ang": 1.479, "bond_order": 0.85, "charge": -0.2, "angle_from_the_leaving_atom": 128}], "other_changing_bonds": [{"atoms": "O5–H17", "length_ang": 1.059, "bond_order": 0.6}, {"atoms": "O6–H19", "length_ang": 1.051, "bond_order": 0.62}, {"atoms": "O7–H14", "length_ang": 1.515, "bond_order": 0.21}, {"atoms": "O7–H15", "length_ang": 1.231, "bond_order": 0.42}, {"atoms": "O8–H14", "length_ang": 1.037, "bond_order": 0.64}, {"atoms": "O8–H17", "length_ang": 1.449, "bond_order": 0.24}, {"atoms": "O9–H15", "length_ang": 1.196, "bond_order": 0.45}, {"atoms": "O9–H19", "length_ang": 1.474, "bond_order": 0.24}]}, "intermediate 3", "saddle 3", "the products' complex"], "barrier_at_25_C_kJ_per_mol": {"ωB97M-V": 39.0, "PBE0-D3(BJ)": 36.3, "r²SCAN-D4": 30.5, "LC-ωPBE-D3(BJ)": 52.2, "CCSD(T)": 53.6, "ωB97M-V in C-PCM": 39.9}}, "net_reaction": {"about": "That bond's reaction with the neutral reagent, between separate molecules in the continuum with no explicit water, each at 1 mol/L but for water, which is pure. The path's own products may differ from these, as by taking up water. Against eight measured equilibria, ωB97M-V's net reactions are 28 kJ/mol (109%) too favourable for the four in which HF replaces a borate's OH, and 6 (47%) off on average for the rest.", "smiles": "F[SiH](F)[SiH3] + OO >> F[SiH](F)O[SiH3] + O", "free_energy_at_25_C_kJ_per_mol": {"ωB97M-V": -552.1, "PBE0-D3(BJ)": -526.7, "r²SCAN-D4": -542.3, "LC-ωPBE-D3(BJ)": -540.4, "CCSD(T)": -564.0, "ωB97M-V in C-PCM": -554.6}, "energy_without_thermal_terms_by_ωB97M-V_kJ_per_mol": -567.7}, "other_saddles_or_held_points": {"about": "These are the structures' own B3LYP-D4 energies, with no thermal terms, above the reactants' complex. None is on the paths above.", "list": [{"between": ["intermediate 4", "intermediate 3"], "is_a_saddle": true, "energy_kJ_per_mol": 8.7, "changing_bonds_ang": ["Si–O 1.89", "Si–O 1.84", "O–H 1.45", "O–H 1.46", "O–H 1.05", "O–H 1.27", "O–H 1.05", "O–H 1.16"]}]}, "starts_in_the_search": 7470, "doubts": ["Some of these results are doubtful; see the notes after them."], "series": ["Si–SiH₃, with H or F on the centre, in which what changes is the number of F groups on the centre", "SiHF₂–SiH₃ with each etchant"], "structures_ang": {"the separate cluster": ["F 0.744 1.172 1.769", "Si -0.167 1.025 0.436", "F 0.447 2.118 -0.592", "Si 0.087 -1.126 -0.465", "H -1.520 1.492 0.795", "H -0.664 -1.192 -1.743", "H 1.530 -1.375 -0.700", "H -0.457 -2.113 0.500"], "the reactants' complex": ["F 0.271 -2.745 0.448", "Si 0.869 -1.305 -0.053", "F 2.463 -1.700 -0.135", "Si 0.178 -0.865 -2.238", "O -1.926 0.481 0.902", "O -1.643 -0.720 0.118", "O -1.126 -0.143 3.322", "O 1.965 1.332 -0.875", "O -0.329 2.377 0.148", "H 0.802 -0.378 1.082", "H 1.339 -0.929 -3.166", "H -0.796 -1.907 -2.661", "H -0.463 0.463 -2.359", "H -2.059 -1.430 0.637", "H -0.172 -0.291 3.253", "H -1.412 0.106 2.383", "H 1.156 1.759 -0.492", "H 2.638 1.410 -0.183", "H -0.955 1.612 0.407", "H -0.802 2.873 -0.536"], "held point 1": ["F 2.642 0.579 -0.355", "Si 1.727 0.671 -1.698", "F 2.887 0.678 -2.854", "Si 0.455 -1.262 -2.054", "O -0.663 0.168 1.171", "O -0.267 0.946 0.001", "O -2.724 -1.251 0.360", "O -1.820 1.887 2.814", "O 1.619 -0.805 2.086", "H 1.148 2.021 -1.797", "H 0.314 -2.023 -0.792", "H -0.881 -0.873 -2.569", "H 1.134 -2.115 -3.065", "H -0.176 1.850 0.350", "H -2.362 -2.032 -0.084", "H -1.916 -0.723 0.650", "H -1.399 1.225 2.185", "H -2.721 2.005 2.479", "H 2.260 -0.502 1.426", "H 0.743 -0.443 1.746"], "intermediate 1": ["F -0.259 0.520 2.826", "Si 0.421 1.289 1.533", "F 0.450 2.789 2.331", "Si -0.977 2.008 -0.211", "O 0.816 -0.365 -0.659", "O 0.448 -0.544 0.740", "O -0.987 -1.670 -2.068", "O -1.810 -1.888 0.522", "O 3.369 -1.001 -0.694", "H 1.889 1.182 1.430", "H -1.874 3.085 0.302", "H -1.851 0.947 -0.770", "H -0.192 2.617 -1.318", "H -0.425 -1.055 0.730", "H -1.509 -1.020 -2.562", "H -0.280 -1.133 -1.588", "H -1.735 -2.798 0.848", "H -1.710 -1.951 -0.461", "H 2.394 -0.748 -0.672", "H 3.824 -0.266 -0.259"], "saddle 1": ["F 1.896 0.659 -1.260", "Si 0.506 0.841 -2.101", "F 1.165 0.712 -3.624", "Si -0.943 -1.017 -2.064", "O -0.718 -0.325 0.266", "O -0.351 1.055 -0.014", "O -1.707 -0.135 2.748", "O 1.469 -1.401 1.323", "O 1.553 1.315 2.144", "H 0.111 2.265 -2.152", "H -2.358 -0.706 -1.744", "H -0.445 -2.274 -1.452", "H -1.014 -1.378 -3.528", "H -1.199 1.537 -0.004", "H -0.979 0.256 3.252", "H -1.346 -0.217 1.819", "H 0.639 -1.032 0.893", "H 1.146 -2.001 2.011", "H 1.692 0.350 2.031", "H 0.884 1.497 1.456"], "intermediate 2": ["F -3.917 -0.309 -0.421", "Si -2.426 0.349 -0.148", "F -2.722 1.063 1.299", "Si -0.876 -1.428 -0.083", "O 0.397 0.078 -0.567", "O -0.089 1.260 0.124", "O 0.329 0.775 -3.169", "O 2.836 -0.277 0.516", "O 1.337 1.011 2.436", "H -2.391 1.421 -1.168", "H -0.146 -1.564 1.211", "H -1.911 -2.543 0.173", "H -0.247 -2.059 -1.284", "H 0.334 1.193 1.023", "H 0.376 0.523 -2.207", "H 1.221 1.081 -3.386", "H 1.969 -0.211 0.027", "H 2.992 -1.227 0.625", "H 0.935 0.390 3.063", "H 1.999 0.476 1.934"], "saddle 2": ["F -2.695 -0.241 -2.129", "Si -2.722 0.104 -0.530", "F -4.266 -0.262 -0.128", "Si -1.124 -1.202 0.561", "O 0.103 0.227 -0.271", "O 0.089 1.481 0.466", "O 0.314 0.967 -2.851", "O 2.665 -0.547 -0.068", "O 2.192 0.918 2.216", "H -2.669 1.582 -0.466", "H -0.605 -0.739 1.876", "H -2.056 -2.305 1.091", "H -0.292 -2.070 -0.325", "H 0.774 1.330 1.163", "H 0.238 0.697 -1.897", "H 1.233 1.254 -2.952", "H 1.703 -0.326 -0.224", "H 2.694 -1.513 -0.002", "H 1.903 0.350 2.947", "H 2.519 0.295 1.523"], "intermediate 3": ["F 0.778 -0.258 1.823", "Si 0.275 -1.695 1.132", "F 1.466 -2.551 2.063", "Si 1.379 -2.487 -0.807", "O -0.866 -0.852 0.019", "O -2.014 -0.234 0.678", "O -0.183 3.371 -0.655", "O 0.028 0.933 -1.826", "O -0.864 2.036 1.652", "H -0.833 -2.311 1.901", "H 0.777 -2.140 -2.123", "H 2.785 -1.988 -0.821", "H 1.459 -3.975 -0.748", "H -0.141 2.527 -1.174", "H -0.616 2.586 0.868", "H -0.938 3.857 -1.020", "H -0.318 0.271 -1.172", "H -0.458 0.759 -2.645", "H -1.649 0.635 1.002", "H -0.066 1.517 1.854"], "saddle 3": ["F -0.832 2.122 0.164", "Si 0.708 1.465 0.188", "F 0.516 0.955 1.764", "Si 2.830 0.235 -0.045", "O -0.921 0.493 -1.922", "O 0.458 0.396 -1.102", "O -1.484 -1.213 1.884", "O -0.063 -2.377 -0.278", "O -2.965 -0.274 -0.235", "H 1.375 2.794 0.087", "H 3.727 0.706 1.061", "H 3.548 0.577 -1.309", "H 2.822 -1.253 0.051", "H -0.734 -0.216 -2.563", "H -0.844 -0.509 2.083", "H -2.077 -0.819 1.198", "H -0.547 -2.108 0.532", "H 0.210 -1.521 -0.657", "H -2.242 0.022 -0.842", "H -3.485 0.525 -0.060"], "the products' complex": ["F 1.468 2.063 0.562", "Si 1.744 0.634 -0.422", "F 2.025 -0.737 -1.436", "Si 0.841 -1.930 0.975", "O 1.129 -0.322 0.803", "O -2.554 0.074 0.562", "O -1.518 -0.429 -1.940", "O -1.100 2.209 1.646", "O 0.653 1.213 -1.575", "H 3.183 0.969 -0.456", "H 2.101 -2.715 0.944", "H 0.198 -2.118 2.299", "H -0.075 -2.449 -0.071", "H -2.508 -0.741 1.084", "H -1.184 -1.338 -1.981", "H -2.198 -0.169 -0.328", "H -0.190 2.146 1.296", "H -1.572 1.435 1.263", "H -0.709 0.134 -1.882", "H 0.265 2.071 -1.343"], "saddle 4": ["F 0.142 0.295 3.338", "Si -0.637 0.131 1.907", "F -2.205 0.066 2.388", "Si -0.182 -2.019 1.103", "O -0.032 0.659 -1.414", "O -1.196 -0.020 -0.847", "O -0.529 3.245 -1.105", "O 1.802 0.590 0.502", "O 1.010 -1.194 -2.975", "H -0.522 1.441 1.266", "H 0.699 -2.061 -0.083", "H -1.474 -2.682 0.788", "H 0.469 -2.794 2.197", "H -1.915 0.620 -0.983", "H -0.327 2.268 -1.216", "H -0.502 3.387 -0.147", "H 2.409 -0.136 0.295", "H 1.146 0.607 -0.263", "H 0.610 -0.488 -2.378", "H 1.234 -1.918 -2.372"], "intermediate 4": ["F 0.479 -0.816 -1.993", "Si -1.091 0.017 -1.565", "F -2.588 0.810 -1.212", "Si 0.217 1.936 -1.169", "O 2.070 -2.101 -0.339", "O 1.048 -2.338 0.652", "O -1.323 -1.034 -0.262", "O -1.386 0.283 2.143", "O 1.295 -0.246 2.304", "H -1.590 -0.400 -2.900", "H -0.522 3.087 -0.574", "H 1.343 1.622 -0.241", "H 0.844 2.439 -2.427", "H 1.190 -1.583 1.297", "H 1.563 -1.601 -1.030", "H -0.558 -1.610 -0.051", "H -1.629 1.207 1.982", "H -1.480 -0.166 1.266", "H 1.769 0.446 1.818", "H 0.349 0.047 2.301"], "saddle 5": ["F -0.432 -1.580 0.374", "Si 1.039 -1.326 -0.374", "F 1.125 -3.000 -0.785", "Si 1.044 -0.775 -2.660", "O -1.996 1.334 1.659", "O -2.523 -0.015 1.505", "O 0.437 1.007 2.697", "O 0.936 0.485 0.105", "O -1.031 1.815 -0.508", "H 2.204 -1.437 0.531", "H 2.350 -1.170 -3.260", "H -0.013 -1.546 -3.372", "H 0.834 0.668 -2.956", "H -1.754 -0.527 1.179", "H 0.442 0.228 3.273", "H -0.520 1.130 2.421", "H 0.069 1.074 -0.253", "H 0.918 0.636 1.092", "H -1.575 1.606 0.536", "H -1.555 1.391 -1.204"], "intermediate 5": ["F -0.674 -1.525 0.158", "Si 0.875 -1.476 -0.436", "F 0.857 -3.146 -0.772", "Si 1.167 -0.819 -2.672", "O -1.871 1.408 1.917", "O -2.433 0.057 1.825", "O 0.576 0.973 2.552", "O 0.906 0.422 0.025", "O -1.172 1.912 -0.503", "H 1.934 -1.601 0.586", "H 2.592 -0.439 -2.886", "H 0.837 -1.906 -3.632", "H 0.333 0.369 -3.002", "H -1.795 -0.419 1.259", "H 0.611 0.200 3.136", "H -0.426 1.153 2.382", "H 0.130 0.985 -0.307", "H 0.903 0.591 1.026", "H -1.533 1.750 0.449", "H -1.817 1.510 -1.104"], "saddle 6": ["F -1.778 -1.873 -0.882", "Si -1.007 -0.438 -1.264", "F -1.439 -0.402 -2.840", "Si 1.208 -1.068 -0.909", "O 0.005 0.119 1.604", "O 1.137 -0.125 2.499", "O -0.156 1.665 -1.796", "O 0.434 2.462 0.665", "O -1.563 -1.933 2.111", "H -1.824 0.477 -0.460", "H 1.278 -2.230 0.013", "H 2.076 0.020 -0.399", "H 1.784 -1.509 -2.214", "H 1.889 -0.215 1.888", "H 0.111 2.079 -0.923", "H 0.615 1.741 -2.381", "H -0.218 3.070 1.043", "H 0.238 1.543 1.090", "H -1.823 -2.242 1.229", "H -0.966 -1.142 1.922"], "saddle 7": ["F -2.962 -0.829 1.677", "Si -1.474 -0.893 0.879", "F -1.455 0.715 0.544", "Si -0.212 -1.563 2.748", "O 0.226 -1.054 -0.204", "O 1.426 -0.481 0.345", "O 0.483 2.179 -2.339", "O 0.201 -0.339 -2.606", "O 1.422 1.999 -0.110", "H -1.954 -1.728 -0.242", "H -1.120 -2.163 3.763", "H 0.445 -0.391 3.386", "H 0.826 -2.571 2.416", "H 0.302 0.692 -2.569", "H 0.966 2.132 -1.208", "H 1.157 2.546 -2.928", "H 0.199 -0.773 -1.224", "H -0.669 -0.512 -2.999", "H 1.352 0.554 0.172", "H 0.840 2.479 0.496"]}, "notes_on_the_results": {"doubts": ["For saddle 2: the surface is so flat that the vibrations don't confirm it as a saddle.", "Another path's highest level is nearly as low, and its barrier differs by over 10 kJ/mol. Which of the two is taken is uncertain."]}, "run_times": ["search by a learned potential (OrbMol-v2) plus a model of solvation, 2 runs (12 to 20 atoms): 329 to 1,331 s each on 16 vCPUs (AMD EPYC).", "convergence of saddles, with the descents to their ends, by B3LYP-D4 in C-PCM water, in PySCF, 11 runs (20 atoms): 68 to 415 s each on 8 vCPUs (AMD EPYC, Intel Xeon).", "relaxation of the lowest candidates by B3LYP-D4 in C-PCM water, in PySCF, 8 runs (20 atoms): 39 to 303 s each on 8 vCPUs (AMD EPYC, Intel Xeon).", "vibrations by B3LYP-D4 in C-PCM water, in PySCF, 15 runs (20 atoms): 302 to 463 s each on 16 vCPUs (AMD EPYC, Intel Xeon).", "def2-TZVPD single points in PySCF, in four functionals in SMD water, and in ωB97M-V also in C-PCM and a vacuum, 21 runs (3 to 20 atoms): 18 to 683 s each on 4 vCPUs (AMD EPYC, Intel Xeon).", "search by a learned potential (OrbMol-v2) plus a model of solvation, 4 runs (3 to 9 atoms): 10 to 161 s each on 4 vCPUs (AMD EPYC).", "relaxation of the lowest candidates by B3LYP-D4 in C-PCM water, in PySCF, 5 runs (3 to 12 atoms): 17 to 139 s each on 4 vCPUs (AMD EPYC, Intel Xeon).", "vibrations by B3LYP-D4 in C-PCM water, in PySCF, 5 runs (3 to 12 atoms): 7 to 170 s each on 4 vCPUs (AMD EPYC, Intel Xeon)."]}